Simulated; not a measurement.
{"step": "SiCl2I2* → SiCl2I* + I*", "face": "δ-Ni₂Si(100)", "about": "Part of a network of reactions for the thermal atomic layer deposition of Ni2Si on itself. The slab was cut from the crystal at rev-vdW-DF2's lattice (a = 5.016, b = 3.715, c = 7.040 Å), and is 6.9 Å thick, with its lowest 44% of atoms held and Ni outermost. In rev-vdW-DF2 it had the lowest surface energy, by only 1 to 3%, of 57 endings of 9 low-index faces that aren't polar, each in its smallest cell, at chemical potentials midway between those of the film's equilibria with its two neighbouring solids. In rev-vdW-DF2's tests of this slab with Cl, CO and an adatom, a finer k-mesh than the energies' moved an energy of adsorption by up to 0.007 eV (0.5%), a wider cell (where the site was the same) by 0.009 eV (0.7%), and more held layers by 0.07 eV (5.0%), where the percentages are of those energies' mean size. The film is taken to be this form of the crystal, though it may grow in another, or be amorphous.", "method": "Plane-wave PAW DFT in our DFT code. rev-vdW-DF2 made the structures and vibrations, from starts that learned potentials proposed, and r²SCAN+rVV10, optB88-vdW and RPBE are single points on those structures. optB88-vdW is close kin to rev-vdW-DF2, so their agreement shows little, and RPBE has no dispersion, so it binds large fragments too weakly. A star marks what is adsorbed. Each fragment is alone in its cell on a clean face, where a film that grows is crowded and rough. Energies are electronic, with no zero-point energy unless they say so. The slab is Ni48Si24, with its lowest 32 atoms held, in a cell of 1.05 nm² by 25 Å, with a dipole correction. Its k-mesh is 2×2 shifted for structures and 3×3 for energies, which are extrapolated from a Gaussian smearing of 0.2 eV. Each energy had a search for lower electronic states. rev-vdW-DF2's also tested for a magnet, and the other methods have spin only where it found one. Wavenumbers are with the slab held still, so by the reduced mass the stretch of a bond to one of its atoms is too low, by up to about half where that atom is much the lighter. Reactants and products are each at their lowest found, and apart, from runs that aren't among those timed here. For a metal complex that any cycle doses, a whole silane, H2, O2, O3 and N2O, that is only among the forms in which it lands from the gas. Free molecules and solids were relaxed in rev-vdW-DF2 too, in cells and meshes of their own, and each method has one cutoff for them and the slab. Atoms count as bonded within 1.22 times the sum of their covalent radii plus 0.1 Å, and hollows of different stacking aren't told apart.", "search": "The learned potential PET-MAD began 18 scans and 40 guesses with the bonds half made, and refined the lowest, which it also tried at 24 other places. Another learned potential climbed from 32 copies of the lowest tops. DFT tried 4 of the lowest paths, and a lower one may exist. Moves between sites and conformers are taken to be faster than the step. One calculator jumped between all these structures, which is the likely cause of any warning on its trajectory's energy.", "known_errors": ["Against 15 barriers of small molecules on Ru, Rh, Ir and NiAl, derived from measurements (three are those of functionals that match molecular beams, one of them RPBE), the mean absolute error was 0.41 eV (46% of the mean size) in rev-vdW-DF2, 0.50 (55%) in r²SCAN+rVV10, 0.35 (39%) in optB88-vdW and 0.16 (18%) in RPBE. On average rev-vdW-DF2 put the 7 from the gas 0.56 eV (77%) too low, the 5 splittings on the surface 0.29 eV (31%) too low and the 3 recombinations 0.28 eV (22%) too high. In rev-vdW-DF2, 29 differences between them of over 0.2 eV (0.87 on average) were 58% off, and 86% had the right sign. So rev-vdW-DF2 missed our pass mark (0.2 eV and 25%, with differences under 50% off and 85% right in sign). RPBE met it. Trends between faces are barely tested. No measured case had a halogen, a precursor or a large ligand, or was on Mo or a silicide.", "A random 162 steps were searched again on PET-MAD alone, about three times as hard and from another seed. In rev-vdW-DF2 its top was over 0.1 eV lower (about 14% of a typical barrier) in 24, and that much higher in 11. Only 10 of the lower ones were converged saddles that lead to the products, and those were at most 0.5 eV lower.", "As a test of the program alone, VASP made r²SCAN+rVV10 single points on the same structures for 1099 steps of smaller fragments without spin. Its barriers differed from our DFT code's by a mean 0.004 eV (0.6% of their mean size), and by at most 0.03."], "outcome": "The top is a saddle that was converged on DFT's forces, with a negative curvature along its mode. DFT relaxations from its two sides gave the structures before and after it. Those could stop at 0.05 eV/Å, so either may be a shelf and no true minimum.", "top_above_the_reactants_eV": {"rev-vdW-DF2": 0.25, "r²SCAN+rVV10": 0.41, "optB88-vdW": 0.25, "RPBE": 0.38, "range": "0.16 eV, 50% of their mean size (0.16 eV without RPBE)"}, "top_above_the_free_molecule_eV": {"rev-vdW-DF2": -1.44, "r²SCAN+rVV10": -1.46, "optB88-vdW": -1.48, "RPBE": -0.13, "range": "1.35 eV, 120% of their mean size (0.04 eV without RPBE)", "signs": "agree"}, "reaction_energy_eV": {"rev-vdW-DF2": -1.97, "r²SCAN+rVV10": -2.04, "optB88-vdW": -1.84, "RPBE": -1.59, "range": "0.45 eV, 24% of their mean size (0.20 eV without RPBE)", "signs": "agree"}, "rates": {"about": "By transition-state theory, at kT/h over the highest in free energy of the top and the two sides, with no tunnelling, diffusion or count of equivalent paths. Where two fragments meet, a constant is per site, and is to be multiplied by both coverages. The adsorbate's atoms vibrate harmonically on a rigid slab, with imaginary modes and those under 50 cm⁻¹ raised to that, which understates the entropy of what is loosely bound.", "°C": [200, 300, 400], "forward": {"rev-vdW-DF2_zero_point_change_to_the_top_eV": -0.03, "rev-vdW-DF2_prefactor_over_the_top_at_300_°C_per_s": "6.7e+12", "log10_rate_constant_per_s": {"rev-vdW-DF2": [10.4, 10.9, 11.2], "r²SCAN+rVV10": [8.7, 9.4, 10.0], "optB88-vdW": [10.4, 10.9, 11.2], "RPBE": [9.0, 9.7, 10.2], "range": [1.7, 1.5, 1.2], "range_without_RPBE": [1.7, 1.5, 1.2]}}, "backward": {"rev-vdW-DF2_zero_point_change_to_the_top_eV": -0.02, "rev-vdW-DF2_prefactor_over_the_top_at_300_°C_per_s": "1.1e+13", "log10_rate_constant_per_s": {"rev-vdW-DF2": [-10.5, -6.3, -3.4], "r²SCAN+rVV10": [-13.0, -8.4, -5.2], "optB88-vdW": [-9.1, -5.2, -2.5], "RPBE": [-7.9, -4.2, -1.6], "range": [5.1, 4.2, 3.6], "range_without_RPBE": [3.9, 3.2, 2.7]}}, "from_the_gas": {"about": "Of an ideal gas that is trapped at every collision, and then either leaves or takes this step, on 15 sites a nm².", "collisions_per_site_and_s_at_10_Pa": [4300.0, 3900.0, 3600.0], "log10_chance_per_collision": {"rev-vdW-DF2": [0.0, 0.0, 0.0], "r²SCAN+rVV10": [0.0, 0.0, 0.0], "optB88-vdW": [0.0, 0.0, 0.0], "RPBE": [-3.7, -3.8, -3.8], "range": [3.7, 3.8, 3.8], "range_without_RPBE": [0.0, 0.0, 0.0]}}}, "in_rev-vdW-DF2": {"apart": {"SiCl2I2*": "I to 1 Ni (×2)", "SiCl2I*": "Cl to 1 Ni; Si to 2 Ni; I to 2 Ni", "I*": "I to 2 Ni"}, "along_the_path": {"before": {"eV_against_the_top_on_the_structures_mesh": -0.06, "parting_Si2–I5_Å": 2.53, "bonded": "Cl to 1 Ni; I to 1 Ni (×2)"}, "top": {"eV_against_the_top_on_the_structures_mesh": 0.0, "parting_Si2–I5_Å": 2.84, "bonded": "Cl to 1 Ni; I to 1 Ni; I to 1 Ni and 1 Si"}, "after": {"eV_against_the_top_on_the_structures_mesh": -1.23, "parting_Si2–I5_Å": 3.74, "bonded": "Si to 2 Ni and 1 Si; Cl to 1 Ni; I to 1 Ni and 1 Si (×2)"}}, "at_the_top": {"bonds_to_the_slab_Å": {"Cl3–Ni(s)": [2.27], "I4–Ni(s)": [2.51], "I5–Ni(s)": [2.58], "I5–Si(s)": [2.94]}, "own_bonds_Å": {"Cl1–Si2": 2.09, "Si2–Cl3": 2.18, "Si2–I4": 2.66, "Si2–I5": 2.84}, "bader_charge_e": -0.28, "bader_charges_e": {"Cl1": -0.71, "Si2": 1.49, "Cl3": -0.66, "I4": -0.23, "I5": -0.17}, "work_function_eV": {"clean": 4.95, "with_it": 4.95}, "d_band_centre_of_the_bonded_atoms_when_clean_eV": -1.43, "largest_move_of_a_slab_atom_Å": 0.25, "wavenumbers_cm-1": "40i 25 29 32 42 67 78 91 100 110 130 216 274 368 489", "structure_Å": "Cl1 0.00 0.00 5.21; Si2 0.00 0.34 3.15; Cl3 -0.02 -1.68 2.33; I4 -2.46 1.17 2.58; I5 2.30 1.47 1.91; Ni(s) 0.12 -1.38 0.09; Ni(s) -2.50 1.19 0.07; Si(s) 3.52 2.16 -0.67; Ni(s) 1.89 0.51 -0.44"}}, "notes": ["SiCl2I2* is taken as it lands from the gas, with no full bond from its Si to the slab. A form with one may be much lower, and may be the one in which it lands on another face."], "run_times": ["a search for a fragment's poses with the learned potential PET-MAD (77 atoms): 540 s on 16 vCPUs (AMD EPYC).", "a search for a step's saddles with the learned potential PET-MAD (77 atoms): 2,504 s on 16 vCPUs (Intel Xeon).", "rev-vdW-DF2 search for a saddle and its ends in our DFT code, with the learned potential PET-MAD choosing the steps, 2 runs (77 atoms): 766 to 1,752 s each on 16 vCPUs (AMD EPYC, Intel Xeon).", "rev-vdW-DF2 relaxation of a slab in our DFT code (72 atoms): 23 s on 16 vCPUs (AMD EPYC).", "rev-vdW-DF2 single point on a slab in our DFT code, with a search for lower electronic states, 3 runs (72 to 77 atoms): 17 to 420 s each on 16 vCPUs (AMD EPYC, Intel Xeon).", "r²SCAN+rVV10 single point on a slab in our DFT code, with a search for lower electronic states, 2 runs (72 to 77 atoms): 100 to 206 s each on 16 vCPUs (AMD EPYC, Intel Xeon).", "optB88-vdW single point on a slab in our DFT code, with a search for lower electronic states, 2 runs (72 to 77 atoms): 37 to 52 s each on 16 vCPUs (AMD EPYC).", "RPBE single point on a slab in our DFT code, with a search for lower electronic states, 2 runs (72 to 77 atoms): 30 to 78 s each on 16 vCPUs (AMD EPYC, Intel Xeon).", "searches for saddles and their ends with a learned potential, and not DFT (77 atoms): 25 s on one shared H100.", "rev-vdW-DF2 force constants of an adsorbate by finite differences in our DFT code (77 atoms): 426 s on 16 vCPUs (AMD EPYC)."]}